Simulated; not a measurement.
{"formula": "MgPd2In", "space_group": "P4/mmm", "property": "relaxed structure and formation energy", "method": {"name": "r²SCAN", "program": "dft", "known_error": "On alloys and other crystals with few anions or none in our tests, it missed measured formation enthalpies by 0.05 eV per atom and volumes by 1.5% on average. Its competing phases and elements may have used any of our builds. Put on one zero, their energies agreed within 0.13 meV per atom in nine of ten, but about one magnetic run in fifty ended in another state."}, "notes": ["A learned potential took the relaxation's first steps, and DFT finished it. No distortion of lower symmetry was looked for, except any that an order of spins or orbitals brings, so the crystal may be unstable against one.", "The hull is built from a list of measured and predicted phases of these elements, in the same method. Most of those were relaxed by a learned potential and then loosely by DFT, which in a few left the potential's cell as it was.", "In our tests the cohesive energies of 22 transition metals missed by 0.4 eV per atom on average, and a compound carries its elements' errors in proportion.", "The states at the Fermi level are averaged over about 0.1 eV.", "The formation energy is relative to hcp Mg, fcc Pd (ferromagnetic in r²SCAN, unlike the real metal; the moments lower that metal by about 10 meV per Pd atom) and tetragonal In."], "values": {"formation_energy_eV_per_atom": -0.69, "energy_above_hull_meV_per_atom": 12, "cohesive_energy_eV_per_atom": 3.77, "band_gap_eV": 0.0, "states_at_fermi_level_per_eV_per_atom": 0.35, "unenhanced_sommerfeld_coefficient_mJ_per_K2_per_mol_of_atoms": 0.84, "density_g_per_cm3": 8.8, "volume_Å3_per_atom": 16.61, "magnetic_order": "none", "dimensions_of_bonding": 3, "is_polar": false, "nearest_neighbours_Å": {"Mg–Pd": 2.78, "Pd–In": 2.78}, "neighbours": {"Mg": "8 Pd at 2.78 Å, 4 In at 3.18 Å and 2 Mg at 3.28 Å", "Pd": "4 Mg at 2.78 Å, 4 In at 2.78 Å and 6 Pd (4 at 3.18 and 2 at 3.28 Å)", "In": "8 Pd at 2.78 Å, 4 Mg at 3.18 Å and 2 In at 3.28 Å"}, "lowest_mixture_of_other_formulas": [{"formula": "MgPd3In2", "space_group": "P-3m1", "share_of_atoms": 0.5, "formation_energy_eV_per_atom": -0.665, "structure_is_by_analogy": true}, {"formula": "Mg2Pd3In", "space_group": "P-3m1", "share_of_atoms": 0.5, "formation_energy_eV_per_atom": -0.709, "structure_is_from": "OQMD"}], "energy_above_that_mixture_meV_per_atom": -3}, "structure": {"cell": {"a": 4.503, "c": 3.277}, "sites": [["Mg", "1a", 0, 0, 0], ["Pd", "2e", 0, 0.5, 0.5], ["In", "1c", 0.5, 0.5, 0]], "relaxed_in": "r²SCAN", "before_relaxation": {"source": "a calculated one from the Open Quantum Materials Database", "space_group": "P4/mmm", "cell": {"a": 4.49, "c": 3.36}, "sites": [["Mg", "1a", 0, 0, 0], ["Pd", "2e", 0, 0.5, 0.5], ["In", "1c", 0.5, 0.5, 0]]}}, "notes_on_the_results": {"notes": ["The crystal lies 12 meV per atom above another structure of this formula, one from the Materials Project in space group Fm-3m. That structure has a formation energy of −0.702 eV per atom and 16.6 Å³ per atom, and is listed with 4 atoms in its primitive cell. On its own mesh of k-points, that structure's gap is zero in r²SCAN.", "No lower state came from starting with parallel spins."]}, "run_times": {"relaxation_and_ground_state": ["The learned potential PET-MAD, first guess at the structure, which DFT may not use (4 atoms): 12 s on 4 vCPUs (AMD EPYC).", "r²SCAN single point, 4 runs (4 atoms): from 5 s (448 k-points, light settings) to 7 s (448 k-points, spin-polarised, light settings) on 4 vCPUs, summing to 24 s.", "r²SCAN relaxation (4 atoms, 588 k-points, 7 steps): 13 s on 4 vCPUs (Intel Xeon).", "r²SCAN relaxation (4 atoms, 3,146 k-points, 6 steps): 8 s on 16 vCPUs (AMD EPYC).", "r²SCAN single point with band energies (4 atoms, 648 k-points, bands at 312 k-points): 17 s on 4 vCPUs (Intel Xeon).", "Together these used 6.5 vCPU-minutes."]}}